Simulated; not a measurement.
{"material": "amorphous TiZnO₃ on 4H-SiC", "family": "amorphous insulators on GaN and silicon carbide", "design": {"channel": "4H-SiC", "host": "Ti", "guest": "Zn", "share": 0.5, "nitrogen": 0}, "what": "one periodic stack of amorphous TiZnO₃ and 4H-SiC(0001), with two interfaces", "formula": "Ti22Zn22C120H24O78Si120", "method": "Quenched from the melt with the learned potential PET-MAD, and partly relaxed in r²SCAN with the channel's inner planes held. The barriers use this stack's line-up, HSE06 edges for the channel, and dielectric-dependent PBE0 edges for the vibrating glass. The channel is two mirrored halves, whose backs are capped with hydrogen and face each other across a gap.", "check_against_measurements": {"summary": "Barriers for holes were compared with 18 photoemission values from three groups, mostly of simple oxides on GaN. A change of insulator within one group's values was 0.63 eV off, against 1.03 eV for predicting no change, but among the metal oxides alone it was hardly better than predicting no change. Barriers for electrons failed the same check (1.6 eV off, no better than no change), and oxynitrides, the interface's own dipole and the other properties are unchecked.", "properties": {"barrier for holes": {"bar": "missed, with an error in a change of 0.63 eV, where 0.5 was allowed and predicting no change gives 1.03", "least_change_taken_as_resolved": "0.65 eV"}}, "failed": {"barrier for electrons": "an error in a change of 1.63 eV, against a bar of 0.50 and 1.60 for predicting no change"}}, "known_limit": "Against 12 measured cases on GaN and SiC, ten of this method's conduction edges were within about 0.8 eV, as often high as low. MgO's was about 3 eV too low, and that of an oxide of Al and Ti 1.5 eV too high. So a change in the barrier for electrons between insulators was no better than predicting none.", "caveats": ["By our own rule, a cell is partly crystallised if its cations' strongest Bragg peak is over half a perfect crystal's. Glassy ones have 0.15 to 0.4 of it, and some lie between.", "The hybrid's gaps of these glasses can miss those of real films by about 2 eV either way. Silica's is 9.9 eV against a measured 8.9 (Afanas'ev and Stesmans, 2000), and MgO's barriers on GaN are 2.3 eV for holes and 0.1 for electrons, against a measured 1.2 and 2.8 (Supardan and colleagues, 2019)."], "quench_ps": 14.7, "partly_crystallised": false, "strongest_bragg_peak_of_the_cations": 0.3, "barriers_ev": {"electrons": -0.033, "holes": 1.775}, "r2scan_gap_at_one_k_point_ev": 1.768, "largest_force_left_ev_angstrom": 0.064, "structure_from_learned_potential": {"lattice_angstrom": [[9.228, 5.328, 0.0], [-9.228, 5.328, 0.0], [0.0, 0.0, 45.936]], "sites_fractional": [["Si", 0.0013, 0.5036, 0.596], ["Si", 0.1683, 0.836, 0.5957], ["Si", 0.0016, 0.0019, 0.597], ["Si", 0.1654, 0.3348, 0.5977], ["Si", 0.3353, 0.6699, 0.597], ["Si", 0.3362, 0.1723, 0.5961], ["Si", 0.5002, 0.5061, 0.5971], ["Si", 0.6648, 0.8373, 0.597], ["Si", 0.4995, 0.002, 0.5962], ["Si", 0.6699, 0.3428, 0.5965], ["Si", 0.8332, 0.6703, 0.5973], ["Si", 0.8369, 0.1711, 0.5974], ["C", 0.169, 0.6694, 0.5829], ["C", 0.3346, 0.004, 0.5825], ["C", 0.1671, 0.1689, 0.5832], ["C", 0.3325, 0.502, 0.5836], ["C", 0.5, 0.8363, 0.5825], ["C", 0.5016, 0.3395, 0.5829], ["C", 0.667, 0.671, 0.5832], ["C", 0.8342, 0.0022, 0.5835], ["C", 0.6679, 0.1712, 0.5842], ["C", 0.8359, 0.5057, 0.5827], ["C", 0.0006, 0.8352, 0.5833], ["C", 0.001, 0.3365, 0.583], ["Si", 0.1672, 0.667, 0.5418], ["Si", 0.3335, 0.0007, 0.5416], ["Si", 0.1665, 0.167, 0.542], ["Si", 0.333, 0.5002, 0.5422], ["Si", 0.5, 0.8336, 0.5417], ["Si", 0.5002, 0.3346, 0.5418], ["Si", 0.6666, 0.6674, 0.542], ["Si", 0.8334, 0.0002, 0.5422], ["Si", 0.6669, 0.1674, 0.5423], ["Si", 0.8337, 0.5011, 0.5417], ["Si", 0.9998, 0.8335, 0.542], ["Si", 0.0002, 0.3336, 0.542], ["C", 0.1667, 0.5, 0.5282], ["C", 0.3333, 0.8333, 0.5282], ["C", 0.1667, 1.0, 0.5282], ["C", 0.3333, 0.3333, 0.5282], ["C", 0.5, 0.6667, 0.5282], ["C", 0.5, 0.1667, 0.5282], ["C", 0.6667, 0.5, 0.5282], ["C", 0.8333, 0.8333, 0.5282], ["C", 0.6667, 1.0, 0.5282], ["C", 0.8333, 0.3333, 0.5282], ["C", 0.0, 0.6667, 0.5282], ["C", 0.0, 0.1667, 0.5282], ["Si", 0.1667, 0.5, 0.4869], ["Si", 0.3333, 0.8333, 0.4869], ["Si", 0.1667, 1.0, 0.4869], ["Si", 0.3333, 0.3333, 0.4869], ["Si", 0.5, 0.6667, 0.4869], ["Si", 0.5, 0.1667, 0.4869], ["Si", 0.6667, 0.5, 0.4869], ["Si", 0.8333, 0.8333, 0.4869], ["Si", 0.6667, 1.0, 0.4869], ["Si", 0.8333, 0.3333, 0.4869], ["Si", 0.0, 0.6667, 0.4869], ["Si", 0.0, 0.1667, 0.4869], ["C", 0.1667, 0.6667, 0.4732], ["C", 0.3333, 0.0, 0.4732], ["C", 0.1667, 0.1667, 0.4732], ["C", 0.3333, 0.5, 0.4732], ["C", 0.5, 0.8333, 0.4732], ["C", 0.5, 0.3333, 0.4732], ["C", 0.6667, 0.6667, 0.4732], ["C", 0.8333, 0.0, 0.4732], ["C", 0.6667, 0.1667, 0.4732], ["C", 0.8333, 0.5, 0.4732], ["C", 0.0, 0.8333, 0.4732], ["C", 0.0, 0.3333, 0.4732], ["Si", 0.1667, 0.6667, 0.4321], ["Si", 0.3333, 0.0, 0.4321], ["Si", 0.1667, 0.1667, 0.4321], ["Si", 0.3333, 0.5, 0.4321], ["Si", 0.5, 0.8333, 0.4321], ["Si", 0.5, 0.3333, 0.4321], ["Si", 0.6667, 0.6667, 0.4321], ["Si", 0.8333, 0.0, 0.4321], ["Si", 0.6667, 0.1667, 0.4321], ["Si", 0.8333, 0.5, 0.4321], ["Si", 0.0, 0.8333, 0.4321], ["Si", 0.0, 0.3333, 0.4321], ["C", 1.0, 0.5, 0.4185], ["C", 0.1667, 0.8333, 0.4185], ["C", 0.0, 0.0, 0.4185], ["C", 0.1667, 0.3333, 0.4185], ["C", 0.3333, 0.6667, 0.4185], ["C", 0.3333, 0.1667, 0.4185], ["C", 0.5, 0.5, 0.4185], ["C", 0.6667, 0.8333, 0.4185], ["C", 0.5, 1.0, 0.4185], ["C", 0.6667, 0.3333, 0.4185], ["C", 0.8333, 0.6667, 0.4185], ["C", 0.8333, 0.1667, 0.4185], ["Si", 1.0, 0.5, 0.3773], ["Si", 0.1667, 0.8333, 0.3773], ["Si", 0.0, 0.0, 0.3773], ["Si", 0.1667, 0.3333, 0.3773], ["Si", 0.3333, 0.6667, 0.3773], ["Si", 0.3333, 0.1667, 0.3773], ["Si", 0.5, 0.5, 0.3773], ["Si", 0.6667, 0.8333, 0.3773], ["Si", 0.5, 1.0, 0.3773], ["Si", 0.6667, 0.3333, 0.3773], ["Si", 0.8333, 0.6667, 0.3773], ["Si", 0.8333, 0.1667, 0.3773], ["C", 0.1667, 0.6667, 0.3636], ["C", 0.3333, 0.0, 0.3636], ["C", 0.1667, 0.1667, 0.3636], ["C", 0.3333, 0.5, 0.3636], ["C", 0.5, 0.8333, 0.3636], ["C", 0.5, 0.3333, 0.3636], ["C", 0.6667, 0.6667, 0.3636], ["C", 0.8333, 0.0, 0.3636], ["C", 0.6667, 0.1667, 0.3636], ["C", 0.8333, 0.5, 0.3636], ["C", 0.0, 0.8333, 0.3636], ["C", 0.0, 0.3333, 0.3636], ["H", 0.1667, 0.6667, 0.3403], ["H", 0.3333, 0.0, 0.3403], ["H", 0.1667, 0.1667, 0.3403], ["H", 0.3333, 0.5, 0.3403], ["H", 0.5, 0.8333, 0.3403], ["H", 0.5, 0.3333, 0.3403], ["H", 0.6667, 0.6667, 0.3403], ["H", 0.8333, 0.0, 0.3403], ["H", 0.6667, 0.1667, 0.3403], ["H", 0.8333, 0.5, 0.3403], ["H", 0.0, 0.8333, 0.3403], ["H", 0.0, 0.3333, 0.3403], ["Si", 0.9988, 0.5061, 1.0], ["Si", 0.1631, 0.8344, 0.0004], ["Si", 0.0015, 0.0042, 0.9995], ["Si", 0.1673, 0.3393, 0.9999], ["Si", 0.3349, 0.6762, 0.9995], ["Si", 0.3308, 0.1698, 0.0011], ["Si", 0.5006, 0.5038, 0.0007], ["Si", 0.6667, 0.8384, 0.9988], ["Si", 0.4992, 0.0042, 0.0005], ["Si", 0.6628, 0.3344, 0.0003], ["Si", 0.829, 0.6667, 0.9999], ["Si", 0.8319, 0.1681, 0.9993], ["C", 0.1658, 0.6699, 0.0139], ["C", 0.3305, 0.0018, 0.0137], ["C", 0.1661, 0.1717, 0.0139], ["C", 0.334, 0.5062, 0.0128], ["C", 0.5008, 0.8388, 0.0139], ["C", 0.4981, 0.3355, 0.0144], ["C", 0.6659, 0.6704, 0.0135], ["C", 0.8347, 0.0037, 0.0132], ["C", 0.6663, 0.1696, 0.0135], ["C", 0.8304, 0.501, 0.0136], ["C", 0.9967, 0.8342, 0.0133], ["C", 0.999, 0.3373, 0.0128], ["Si", 0.1667, 0.6672, 0.0548], ["Si", 0.3328, 1.0, 0.0549], ["Si", 0.1664, 0.1676, 0.0549], ["Si", 0.3335, 0.5013, 0.0545], ["Si", 0.5003, 0.8343, 0.0547], ["Si", 0.4998, 0.3337, 0.0551], ["Si", 0.6667, 0.6676, 0.0546], ["Si", 0.8336, 0.0006, 0.0543], ["Si", 0.6667, 0.167, 0.0547], ["Si", 0.8327, 0.5, 0.0548], ["Si", 0.9991, 0.8333, 0.0546], ["Si", 0.9997, 0.3338, 0.0544], ["C", 0.1667, 0.5, 0.0684], ["C", 0.3333, 0.8333, 0.0684], ["C", 0.1667, 1.0, 0.0684], ["C", 0.3333, 0.3333, 0.0684], ["C", 0.5, 0.6667, 0.0684], ["C", 0.5, 0.1667, 0.0684], ["C", 0.6667, 0.5, 0.0684], ["C", 0.8333, 0.8333, 0.0684], ["C", 0.6667, 1.0, 0.0684], ["C", 0.8333, 0.3333, 0.0684], ["C", 0.0, 0.6667, 0.0684], ["C", 0.0, 0.1667, 0.0684], ["Si", 0.1667, 0.5, 0.1096], ["Si", 0.3333, 0.8333, 0.1096], ["Si", 0.1667, 1.0, 0.1096], ["Si", 0.3333, 0.3333, 0.1096], ["Si", 0.5, 0.6667, 0.1096], ["Si", 0.5, 0.1667, 0.1096], ["Si", 0.6667, 0.5, 0.1096], ["Si", 0.8333, 0.8333, 0.1096], ["Si", 0.6667, 1.0, 0.1096], ["Si", 0.8333, 0.3333, 0.1096], ["Si", 0.0, 0.6667, 0.1096], ["Si", 0.0, 0.1667, 0.1096], ["C", 0.1667, 0.6667, 0.1234], ["C", 0.3333, 0.0, 0.1234], ["C", 0.1667, 0.1667, 0.1234], ["C", 0.3333, 0.5, 0.1234], ["C", 0.5, 0.8333, 0.1234], ["C", 0.5, 0.3333, 0.1234], ["C", 0.6667, 0.6667, 0.1234], ["C", 0.8333, 0.0, 0.1234], ["C", 0.6667, 0.1667, 0.1234], ["C", 0.8333, 0.5, 0.1234], ["C", 0.0, 0.8333, 0.1234], ["C", 0.0, 0.3333, 0.1234], ["Si", 0.1667, 0.6667, 0.1644], ["Si", 0.3333, 0.0, 0.1644], ["Si", 0.1667, 0.1667, 0.1644], ["Si", 0.3333, 0.5, 0.1644], ["Si", 0.5, 0.8333, 0.1644], ["Si", 0.5, 0.3333, 0.1644], ["Si", 0.6667, 0.6667, 0.1644], ["Si", 0.8333, 0.0, 0.1644], ["Si", 0.6667, 0.1667, 0.1644], ["Si", 0.8333, 0.5, 0.1644], ["Si", 0.0, 0.8333, 0.1644], ["Si", 0.0, 0.3333, 0.1644], ["C", 1.0, 0.5, 0.178], ["C", 0.1667, 0.8333, 0.178], ["C", 0.0, 0.0, 0.178], ["C", 0.1667, 0.3333, 0.178], ["C", 0.3333, 0.6667, 0.178], ["C", 0.3333, 0.1667, 0.178], ["C", 0.5, 0.5, 0.178], ["C", 0.6667, 0.8333, 0.178], ["C", 0.5, 1.0, 0.178], ["C", 0.6667, 0.3333, 0.178], ["C", 0.8333, 0.6667, 0.178], ["C", 0.8333, 0.1667, 0.178], ["Si", 1.0, 0.5, 0.2192], ["Si", 0.1667, 0.8333, 0.2192], ["Si", 0.0, 0.0, 0.2192], ["Si", 0.1667, 0.3333, 0.2192], ["Si", 0.3333, 0.6667, 0.2192], ["Si", 0.3333, 0.1667, 0.2192], ["Si", 0.5, 0.5, 0.2192], ["Si", 0.6667, 0.8333, 0.2192], ["Si", 0.5, 1.0, 0.2192], ["Si", 0.6667, 0.3333, 0.2192], ["Si", 0.8333, 0.6667, 0.2192], ["Si", 0.8333, 0.1667, 0.2192], ["C", 0.1667, 0.6667, 0.233], ["C", 0.3333, 0.0, 0.233], ["C", 0.1667, 0.1667, 0.233], ["C", 0.3333, 0.5, 0.233], ["C", 0.5, 0.8333, 0.233], ["C", 0.5, 0.3333, 0.233], ["C", 0.6667, 0.6667, 0.233], ["C", 0.8333, 0.0, 0.233], ["C", 0.6667, 0.1667, 0.233], ["C", 0.8333, 0.5, 0.233], ["C", 0.0, 0.8333, 0.233], ["C", 0.0, 0.3333, 0.233], ["H", 0.1667, 0.6667, 0.2563], ["H", 0.3333, 0.0, 0.2563], ["H", 0.1667, 0.1667, 0.2563], ["H", 0.3333, 0.5, 0.2563], ["H", 0.5, 0.8333, 0.2563], ["H", 0.5, 0.3333, 0.2563], ["H", 0.6667, 0.6667, 0.2563], ["H", 0.8333, 0.0, 0.2563], ["H", 0.6667, 0.1667, 0.2563], ["H", 0.8333, 0.5, 0.2563], ["H", 0.0, 0.8333, 0.2563], ["H", 0.0, 0.3333, 0.2563], ["O", 0.8466, 0.1716, 0.6327], ["Zn", 0.4761, 0.9971, 0.8801], ["O", 0.3817, 0.5273, 0.6879], ["Ti", 0.322, 0.8436, 0.6572], ["O", 0.6434, 0.6487, 0.9156], ["O", 0.7688, 0.9854, 0.7606], ["Zn", 0.8232, 0.8499, 0.6552], ["Ti", 0.141, 0.01, 0.9345], ["O", 0.6639, 0.6746, 0.6763], ["Ti", 0.6806, 0.5136, 0.6614], ["Zn", 0.3317, 0.3481, 0.6618], ["O", 0.8189, 0.6474, 0.9639], ["Ti", 0.0061, 0.6752, 0.9353], ["Ti", 0.719, 0.581, 0.7805], ["O", 0.1698, 0.3478, 0.9638], ["O", 0.636, 0.6376, 0.7538], ["O", 0.0869, 0.5411, 0.799], ["Ti", 0.3373, 0.8314, 0.937], ["Zn", 0.6031, 0.8086, 0.7619], ["Zn", 0.71, 0.9974, 0.9386], ["O", 0.3449, 0.1787, 0.6318], ["O", 0.3238, 0.4357, 0.7626], ["O", 0.5394, 0.7558, 0.8651], ["Ti", 0.8613, 0.8298, 0.8278], ["O", 0.0313, 0.2253, 0.7873], ["Ti", 0.8072, 0.356, 0.8962], ["O", 0.7984, 0.9864, 0.9018], ["O", 0.832, 0.4989, 0.6831], ["O", 0.6532, 0.8382, 0.6329], ["Zn", 0.0011, 0.3469, 0.9468], ["O", 0.8103, 0.2649, 0.7434], ["Zn", 0.316, 0.3315, 0.9423], ["O", 0.3277, 0.0165, 0.9251], ["Ti", 0.0069, 0.5131, 0.6704], ["O", 0.5065, 0.4978, 0.9649], ["O", 0.8237, 0.6704, 0.6329], ["O", 0.1011, 0.7984, 0.7619], ["O", 0.6253, 0.1486, 0.6831], ["O", 0.8322, 0.1717, 0.9635], ["O", 0.4853, 0.8853, 0.9127], ["O", 0.6287, 0.1961, 0.9084], ["O", 0.3205, 0.9915, 0.6773], ["O", 0.0621, 0.1985, 0.7348], ["O", 0.5721, 0.2688, 0.7325], ["O", 0.7332, 0.8943, 0.8208], ["Zn", 0.2723, 0.5549, 0.7887], ["Zn", 0.4546, 0.5369, 0.7287], ["Ti", 0.2802, 0.965, 0.7667], ["O", 0.1777, 0.6832, 0.6817], ["Zn", 0.948, 0.3879, 0.8249], ["O", 0.6415, 0.327, 0.9644], ["Zn", 0.2258, 0.014, 0.835], ["O", 0.9994, 0.5162, 0.9642], ["Ti", 0.4904, 0.6687, 0.6623], ["O", 0.3287, 0.1713, 0.9651], ["O", 0.0036, 0.5105, 0.6316], ["O", 0.6224, 0.6082, 0.8159], ["O", 0.2733, 0.2366, 0.8098], ["O", 0.8176, 0.3899, 0.8582], ["O", 0.3472, 0.6822, 0.6329], ["O", 0.4912, 0.9948, 0.6323], ["Ti", 0.656, 0.524, 0.938], ["Zn", 0.769, 0.0907, 0.8279], ["O", 0.0035, 0.9971, 0.6331], ["O", 0.4573, 0.8135, 0.6807], ["Zn", 0.0872, 0.1901, 0.8259], ["O", 0.9952, 0.3479, 0.6819], ["O", 0.2541, 0.1115, 0.757], ["O", 0.4959, 0.0166, 0.9644], ["O", 0.851, 0.0245, 0.6777], ["Ti", 0.6947, 0.7969, 0.8888], ["O", 0.164, 0.1649, 0.9105], ["Zn", 0.5172, 0.1924, 0.6537], ["O", 0.5826, 0.0606, 0.8437], ["Zn", 0.4706, 0.9559, 0.8099], ["O", 0.9582, 0.2209, 0.8489], ["O", 0.0352, 0.988, 0.8337], ["O", 0.4998, 0.5183, 0.6331], ["Zn", 0.6332, 0.2679, 0.8354], ["O", 0.5831, 0.3777, 0.7917], ["O", 0.3601, 0.5161, 0.8255], ["Ti", 0.6523, 0.2642, 0.7671], ["O", 0.1577, 0.1786, 0.6779], ["O", 0.3475, 0.907, 0.7322], ["O", 0.1443, 0.5948, 0.7387], ["O", 0.014, 0.8377, 0.9189], ["O", 0.024, 0.0121, 0.9643], ["Zn", 0.1806, 0.032, 0.6562], ["O", 0.3393, 0.704, 0.9643], ["Ti", 0.4487, 0.3966, 0.8183], ["Zn", 0.7494, 0.3174, 0.7066], ["O", 0.2764, 0.9257, 0.8057], ["O", 0.4826, 0.3352, 0.9202], ["O", 0.7665, 0.2544, 0.8041], ["O", 0.949, 0.3187, 0.9067], ["O", 0.6711, 0.3629, 0.6317], ["O", 0.523, 0.3678, 0.6771], ["O", 0.8262, 0.5162, 0.9172], ["Ti", 0.5012, 0.174, 0.9389], ["O", 0.4577, 0.7711, 0.797], ["O", 0.8096, 0.7661, 0.8657], ["O", 0.8828, 0.7207, 0.7997], ["O", 0.6658, 0.8433, 0.9643], ["O", 0.3316, 0.048, 0.8689], ["Ti", 0.0292, 0.6096, 0.7666], ["O", 0.1561, 0.8303, 0.9643], ["O", 0.8274, 0.506, 0.7627], ["O", 0.1598, 0.3268, 0.633], ["O", 0.4406, 0.7117, 0.7364], ["O", 0.5076, 0.0824, 0.7756], ["O", 0.1637, 0.695, 0.9181], ["Ti", 0.0044, 0.1909, 0.6637], ["Zn", 0.4611, 0.0897, 0.7105], ["Ti", 0.1915, 0.2423, 0.764], ["O", 0.1795, 0.8404, 0.6314], ["Ti", 0.5271, 0.7045, 0.8271], ["O", 0.5017, 0.3417, 0.8507], ["Zn", 0.3791, 0.2278, 0.8847], ["Ti", 0.8996, 0.1644, 0.7551], ["Zn", 0.6828, 0.0329, 0.66], ["Zn", 0.9794, 0.1625, 0.8895], ["Ti", 0.306, 0.7314, 0.7179]]}, "structure_after_r2scan": {"lattice_angstrom": [[9.228, 5.328, 0.0], [-9.228, 5.328, 0.0], [0.0, 0.0, 45.936]], "sites_fractional": [["Si", 0.0009, 0.5002, 0.5959], ["Si", 0.1678, 0.8331, 0.5959], ["Si", 0.0015, 0.9992, 0.5967], ["Si", 0.1653, 0.3321, 0.5974], ["Si", 0.3352, 0.667, 0.5964], ["Si", 0.3362, 0.169, 0.5962], ["Si", 0.4992, 0.5022, 0.5965], ["Si", 0.665, 0.834, 0.5964], ["Si", 0.4987, 0.998, 0.5961], ["Si", 0.6687, 0.3388, 0.5967], ["Si", 0.8325, 0.6663, 0.5973], ["Si", 0.8369, 0.1676, 0.5971], ["C", 0.1683, 0.6668, 0.583], ["C", 0.334, 0.001, 0.5827], ["C", 0.1675, 0.1665, 0.5833], ["C", 0.332, 0.4993, 0.5833], ["C", 0.5001, 0.8336, 0.5823], ["C", 0.5012, 0.3363, 0.5829], ["C", 0.6668, 0.6678, 0.5832], ["C", 0.8341, 0.9994, 0.5833], ["C", 0.6675, 0.1682, 0.5844], ["C", 0.835, 0.502, 0.5829], ["C", 0.0001, 0.8321, 0.5835], ["C", 0.0007, 0.3339, 0.5829], ["Si", 0.1671, 0.6666, 0.5418], ["Si", 0.3333, 0.0001, 0.5417], ["Si", 0.1667, 0.1666, 0.542], ["Si", 0.3328, 0.4996, 0.542], ["Si", 0.5, 0.8332, 0.5416], ["Si", 0.5001, 0.334, 0.5418], ["Si", 0.6667, 0.6668, 0.542], ["Si", 0.8334, 0.9997, 0.542], ["Si", 0.6669, 0.167, 0.5423], ["Si", 0.8335, 0.5004, 0.5419], ["Si", 0.9997, 0.8329, 0.542], ["Si", 0.0002, 0.3332, 0.5419], ["C", 0.1667, 0.5, 0.5282], ["C", 0.3333, 0.8333, 0.5282], ["C", 0.1667, 1.0, 0.5282], ["C", 0.3333, 0.3333, 0.5282], ["C", 0.5, 0.6667, 0.5282], ["C", 0.5, 0.1667, 0.5282], ["C", 0.6667, 0.5, 0.5282], ["C", 0.8333, 0.8333, 0.5282], ["C", 0.6667, 1.0, 0.5282], ["C", 0.8333, 0.3333, 0.5282], ["C", 0.0, 0.6667, 0.5282], ["C", 0.0, 0.1667, 0.5282], ["Si", 0.1667, 0.5, 0.4869], ["Si", 0.3333, 0.8333, 0.4869], ["Si", 0.1667, 1.0, 0.4869], ["Si", 0.3333, 0.3333, 0.4869], ["Si", 0.5, 0.6667, 0.4869], ["Si", 0.5, 0.1667, 0.4869], ["Si", 0.6667, 0.5, 0.4869], ["Si", 0.8333, 0.8333, 0.4869], ["Si", 0.6667, 1.0, 0.4869], ["Si", 0.8333, 0.3333, 0.4869], ["Si", 0.0, 0.6667, 0.4869], ["Si", 0.0, 0.1667, 0.4869], ["C", 0.1667, 0.6667, 0.4732], ["C", 0.3333, 0.0, 0.4732], ["C", 0.1667, 0.1667, 0.4732], ["C", 0.3333, 0.5, 0.4732], ["C", 0.5, 0.8333, 0.4732], ["C", 0.5, 0.3333, 0.4732], ["C", 0.6667, 0.6667, 0.4732], ["C", 0.8333, 0.0, 0.4732], ["C", 0.6667, 0.1667, 0.4732], ["C", 0.8333, 0.5, 0.4732], ["C", 0.0, 0.8333, 0.4732], ["C", 0.0, 0.3333, 0.4732], ["Si", 0.1667, 0.6667, 0.4321], ["Si", 0.3333, 0.0, 0.4321], ["Si", 0.1667, 0.1667, 0.4321], ["Si", 0.3333, 0.5, 0.4321], ["Si", 0.5, 0.8333, 0.4321], ["Si", 0.5, 0.3333, 0.4321], ["Si", 0.6667, 0.6667, 0.4321], ["Si", 0.8333, 0.0, 0.4321], ["Si", 0.6667, 0.1667, 0.4321], ["Si", 0.8333, 0.5, 0.4321], ["Si", 0.0, 0.8333, 0.4321], ["Si", 0.0, 0.3333, 0.4321], ["C", 1.0, 0.5, 0.4185], ["C", 0.1667, 0.8333, 0.4185], ["C", 0.0, 0.0, 0.4185], ["C", 0.1667, 0.3333, 0.4185], ["C", 0.3333, 0.6667, 0.4185], ["C", 0.3333, 0.1667, 0.4185], ["C", 0.5, 0.5, 0.4185], ["C", 0.6667, 0.8333, 0.4185], ["C", 0.5, 1.0, 0.4185], ["C", 0.6667, 0.3333, 0.4185], ["C", 0.8333, 0.6667, 0.4185], ["C", 0.8333, 0.1667, 0.4185], ["Si", 1.0, 0.5, 0.3773], ["Si", 0.1667, 0.8333, 0.3773], ["Si", 0.0, 0.0, 0.3773], ["Si", 0.1667, 0.3333, 0.3773], ["Si", 0.3333, 0.6667, 0.3773], ["Si", 0.3333, 0.1667, 0.3773], ["Si", 0.5, 0.5, 0.3773], ["Si", 0.6667, 0.8333, 0.3773], ["Si", 0.5, 1.0, 0.3773], ["Si", 0.6667, 0.3333, 0.3773], ["Si", 0.8333, 0.6667, 0.3773], ["Si", 0.8333, 0.1667, 0.3773], ["C", 0.1667, 0.6667, 0.3636], ["C", 0.3333, 0.0, 0.3636], ["C", 0.1667, 0.1667, 0.3636], ["C", 0.3333, 0.5, 0.3636], ["C", 0.5, 0.8333, 0.3636], ["C", 0.5, 0.3333, 0.3636], ["C", 0.6667, 0.6667, 0.3636], ["C", 0.8333, 0.0, 0.3636], ["C", 0.6667, 0.1667, 0.3636], ["C", 0.8333, 0.5, 0.3636], ["C", 0.0, 0.8333, 0.3636], ["C", 0.0, 0.3333, 0.3636], ["H", 0.1667, 0.6667, 0.3403], ["H", 0.3333, 0.0, 0.3403], ["H", 0.1667, 0.1667, 0.3403], ["H", 0.3333, 0.5, 0.3403], ["H", 0.5, 0.8333, 0.3403], ["H", 0.5, 0.3333, 0.3403], ["H", 0.6667, 0.6667, 0.3403], ["H", 0.8333, 0.0, 0.3403], ["H", 0.6667, 0.1667, 0.3403], ["H", 0.8333, 0.5, 0.3403], ["H", 0.0, 0.8333, 0.3403], ["H", 0.0, 0.3333, 0.3403], ["Si", 0.999, 0.5017, 0.0003], ["Si", 0.1631, 0.8304, 0.0003], ["Si", 0.9995, 0.9992, 0.9998], ["Si", 0.1687, 0.3354, 0.9996], ["Si", 0.3342, 0.6708, 0.9994], ["Si", 0.3311, 0.1646, 0.0009], ["Si", 0.5005, 0.4992, 0.0004], ["Si", 0.6662, 0.8324, 0.9991], ["Si", 0.4989, 0.9988, 0.0004], ["Si", 0.6626, 0.3296, 0.0001], ["Si", 0.8286, 0.6618, 0.0], ["Si", 0.8338, 0.1641, 0.9995], ["C", 0.1658, 0.6664, 0.0139], ["C", 0.331, 0.9977, 0.0137], ["C", 0.1658, 0.1669, 0.0135], ["C", 0.3345, 0.5023, 0.0127], ["C", 0.5005, 0.8341, 0.0136], ["C", 0.4979, 0.3312, 0.0141], ["C", 0.6655, 0.6654, 0.0136], ["C", 0.8337, 0.9991, 0.0136], ["C", 0.6667, 0.1654, 0.013], ["C", 0.8303, 0.4968, 0.0136], ["C", 0.9966, 0.8306, 0.0131], ["C", 0.0003, 0.334, 0.0128], ["Si", 0.1667, 0.6667, 0.0548], ["Si", 0.3327, 0.9992, 0.0548], ["Si", 0.1663, 0.1668, 0.0547], ["Si", 0.3337, 0.5007, 0.0544], ["Si", 0.5002, 0.8335, 0.0546], ["Si", 0.4996, 0.333, 0.055], ["Si", 0.6666, 0.6665, 0.0546], ["Si", 0.8334, 0.9997, 0.0545], ["Si", 0.6668, 0.1663, 0.0546], ["Si", 0.8325, 0.4991, 0.0548], ["Si", 0.9989, 0.8325, 0.0546], ["Si", 0.0001, 0.3334, 0.0544], ["C", 0.1667, 0.5, 0.0684], ["C", 0.3333, 0.8333, 0.0684], ["C", 0.1667, 1.0, 0.0684], ["C", 0.3333, 0.3333, 0.0684], ["C", 0.5, 0.6667, 0.0684], ["C", 0.5, 0.1667, 0.0684], ["C", 0.6667, 0.5, 0.0684], ["C", 0.8333, 0.8333, 0.0684], ["C", 0.6667, 1.0, 0.0684], ["C", 0.8333, 0.3333, 0.0684], ["C", 0.0, 0.6667, 0.0684], ["C", 0.0, 0.1667, 0.0684], ["Si", 0.1667, 0.5, 0.1096], ["Si", 0.3333, 0.8333, 0.1096], ["Si", 0.1667, 1.0, 0.1096], ["Si", 0.3333, 0.3333, 0.1096], ["Si", 0.5, 0.6667, 0.1096], ["Si", 0.5, 0.1667, 0.1096], ["Si", 0.6667, 0.5, 0.1096], ["Si", 0.8333, 0.8333, 0.1096], ["Si", 0.6667, 1.0, 0.1096], ["Si", 0.8333, 0.3333, 0.1096], ["Si", 0.0, 0.6667, 0.1096], ["Si", 0.0, 0.1667, 0.1096], ["C", 0.1667, 0.6667, 0.1234], ["C", 0.3333, 0.0, 0.1234], ["C", 0.1667, 0.1667, 0.1234], ["C", 0.3333, 0.5, 0.1234], ["C", 0.5, 0.8333, 0.1234], ["C", 0.5, 0.3333, 0.1234], ["C", 0.6667, 0.6667, 0.1234], ["C", 0.8333, 0.0, 0.1234], ["C", 0.6667, 0.1667, 0.1234], ["C", 0.8333, 0.5, 0.1234], ["C", 0.0, 0.8333, 0.1234], ["C", 0.0, 0.3333, 0.1234], ["Si", 0.1667, 0.6667, 0.1644], ["Si", 0.3333, 0.0, 0.1644], ["Si", 0.1667, 0.1667, 0.1644], ["Si", 0.3333, 0.5, 0.1644], ["Si", 0.5, 0.8333, 0.1644], ["Si", 0.5, 0.3333, 0.1644], ["Si", 0.6667, 0.6667, 0.1644], ["Si", 0.8333, 0.0, 0.1644], ["Si", 0.6667, 0.1667, 0.1644], ["Si", 0.8333, 0.5, 0.1644], ["Si", 0.0, 0.8333, 0.1644], ["Si", 0.0, 0.3333, 0.1644], ["C", 1.0, 0.5, 0.178], ["C", 0.1667, 0.8333, 0.178], ["C", 0.0, 0.0, 0.178], ["C", 0.1667, 0.3333, 0.178], ["C", 0.3333, 0.6667, 0.178], ["C", 0.3333, 0.1667, 0.178], ["C", 0.5, 0.5, 0.178], ["C", 0.6667, 0.8333, 0.178], ["C", 0.5, 1.0, 0.178], ["C", 0.6667, 0.3333, 0.178], ["C", 0.8333, 0.6667, 0.178], ["C", 0.8333, 0.1667, 0.178], ["Si", 1.0, 0.5, 0.2192], ["Si", 0.1667, 0.8333, 0.2192], ["Si", 0.0, 0.0, 0.2192], ["Si", 0.1667, 0.3333, 0.2192], ["Si", 0.3333, 0.6667, 0.2192], ["Si", 0.3333, 0.1667, 0.2192], ["Si", 0.5, 0.5, 0.2192], ["Si", 0.6667, 0.8333, 0.2192], ["Si", 0.5, 1.0, 0.2192], ["Si", 0.6667, 0.3333, 0.2192], ["Si", 0.8333, 0.6667, 0.2192], ["Si", 0.8333, 0.1667, 0.2192], ["C", 0.1667, 0.6667, 0.233], ["C", 0.3333, 0.0, 0.233], ["C", 0.1667, 0.1667, 0.233], ["C", 0.3333, 0.5, 0.233], ["C", 0.5, 0.8333, 0.233], ["C", 0.5, 0.3333, 0.233], ["C", 0.6667, 0.6667, 0.233], ["C", 0.8333, 0.0, 0.233], ["C", 0.6667, 0.1667, 0.233], ["C", 0.8333, 0.5, 0.233], ["C", 0.0, 0.8333, 0.233], ["C", 0.0, 0.3333, 0.233], ["H", 0.1667, 0.6667, 0.2563], ["H", 0.3333, 0.0, 0.2563], ["H", 0.1667, 0.1667, 0.2563], ["H", 0.3333, 0.5, 0.2563], ["H", 0.5, 0.8333, 0.2563], ["H", 0.5, 0.3333, 0.2563], ["H", 0.6667, 0.6667, 0.2563], ["H", 0.8333, 0.0, 0.2563], ["H", 0.6667, 0.1667, 0.2563], ["H", 0.8333, 0.5, 0.2563], ["H", 0.0, 0.8333, 0.2563], ["H", 0.0, 0.3333, 0.2563], ["O", 0.8478, 0.1639, 0.6323], ["Zn", 0.4892, 0.9709, 0.8776], ["O", 0.3766, 0.5228, 0.6872], ["Ti", 0.3206, 0.8327, 0.6572], ["O", 0.6557, 0.6297, 0.9142], ["O", 0.8001, 0.9485, 0.7588], ["Zn", 0.8256, 0.8387, 0.655], ["Ti", 0.14, 0.9949, 0.9352], ["O", 0.6638, 0.6636, 0.6763], ["Ti", 0.6853, 0.5024, 0.6622], ["Zn", 0.3306, 0.3404, 0.6603], ["O", 0.818, 0.6375, 0.964], ["Ti", 0.002, 0.661, 0.9357], ["Ti", 0.7471, 0.5495, 0.7776], ["O", 0.1741, 0.3424, 0.9635], ["O", 0.6612, 0.6029, 0.7507], ["O", 0.1155, 0.5034, 0.7972], ["Ti", 0.3351, 0.8184, 0.9366], ["Zn", 0.6307, 0.7742, 0.76], ["Zn", 0.8158, 0.9857, 0.9436], ["O", 0.3468, 0.1742, 0.6321], ["O", 0.3506, 0.401, 0.7609], ["O", 0.5699, 0.7354, 0.864], ["Ti", 0.8861, 0.7989, 0.826], ["O", 0.0579, 0.1888, 0.7861], ["Ti", 0.8137, 0.3397, 0.8963], ["O", 0.8248, 0.964, 0.9017], ["O", 0.8357, 0.4875, 0.6833], ["O", 0.6549, 0.8318, 0.6327], ["Zn", 0.0064, 0.344, 0.9472], ["O", 0.8327, 0.2253, 0.7417], ["Zn", 0.3106, 0.3136, 0.9407], ["O", 0.3256, 0.0057, 0.9239], ["Ti", 0.0099, 0.504, 0.6701], ["O", 0.5082, 0.4898, 0.9645], ["O", 0.8226, 0.6632, 0.6331], ["O", 0.1287, 0.7591, 0.7619], ["O", 0.6327, 0.1362, 0.6812], ["O", 0.8442, 0.164, 0.9638], ["O", 0.461, 0.852, 0.9097], ["O", 0.6261, 0.1869, 0.9068], ["O", 0.3266, 0.983, 0.6779], ["O", 0.0898, 0.1621, 0.7342], ["O", 0.598, 0.241, 0.7321], ["O", 0.7609, 0.8674, 0.8193], ["Zn", 0.3033, 0.5224, 0.7876], ["Zn", 0.4778, 0.5076, 0.7255], ["Ti", 0.3062, 0.9267, 0.7657], ["O", 0.1836, 0.6692, 0.6812], ["Zn", 0.9751, 0.3614, 0.8251], ["O", 0.6419, 0.3195, 0.964], ["Zn", 0.2599, 0.0016, 0.8315], ["O", 0.999, 0.5093, 0.9644], ["Ti", 0.4933, 0.6582, 0.6607], ["O", 0.3269, 0.1591, 0.9648], ["O", 0.0034, 0.5042, 0.6316], ["O", 0.6472, 0.5805, 0.8128], ["O", 0.3011, 0.2051, 0.8093], ["O", 0.8401, 0.3654, 0.8578], ["O", 0.3477, 0.6772, 0.6323], ["O", 0.4892, 0.9866, 0.6321], ["Ti", 0.6558, 0.5053, 0.9394], ["Zn", 0.7954, 0.0614, 0.8278], ["O", 0.0042, 0.9942, 0.6329], ["O", 0.4653, 0.8048, 0.6797], ["Zn", 0.1112, 0.1586, 0.8254], ["O", 0.986, 0.3325, 0.6823], ["O", 0.2792, 0.074, 0.7564], ["O", 0.4903, 0.0061, 0.9641], ["O", 0.8524, 0.0129, 0.6773], ["Ti", 0.7258, 0.7758, 0.8876], ["O", 0.1557, 0.1475, 0.9131], ["Zn", 0.5161, 0.1823, 0.6547], ["O", 0.6073, 0.0317, 0.8426], ["Zn", 0.5014, 0.9251, 0.8084], ["O", 0.986, 0.197, 0.848], ["O", 0.0604, 0.9566, 0.8305], ["O", 0.4962, 0.5108, 0.6327], ["Zn", 0.6643, 0.2396, 0.8339], ["O", 0.6117, 0.3485, 0.7895], ["O", 0.3884, 0.4851, 0.8246], ["Ti", 0.6797, 0.2301, 0.7654], ["O", 0.1581, 0.1704, 0.6768], ["O", 0.3678, 0.872, 0.7302], ["O", 0.1652, 0.5556, 0.7357], ["O", 0.0088, 0.827, 0.9194], ["O", 0.0071, 0.0005, 0.9638], ["Zn", 0.1837, 0.0226, 0.6562], ["O", 0.3374, 0.6924, 0.9642], ["Ti", 0.4801, 0.3705, 0.8158], ["Zn", 0.7782, 0.2896, 0.7049], ["O", 0.3072, 0.8958, 0.805], ["O", 0.4824, 0.3223, 0.9197], ["O", 0.7959, 0.2253, 0.8033], ["O", 0.9519, 0.2992, 0.9072], ["O", 0.6673, 0.356, 0.6323], ["O", 0.5225, 0.3656, 0.6788], ["O", 0.83, 0.4996, 0.917], ["Ti", 0.4985, 0.156, 0.9391], ["O", 0.4849, 0.7383, 0.7959], ["O", 0.833, 0.7346, 0.8637], ["O", 0.9054, 0.6899, 0.7973], ["O", 0.6697, 0.8327, 0.9645], ["O", 0.3616, 0.0411, 0.8661], ["Ti", 0.0572, 0.5697, 0.7647], ["O", 0.1543, 0.8259, 0.9642], ["O", 0.8557, 0.4724, 0.7605], ["O", 0.1598, 0.3232, 0.6329], ["O", 0.4646, 0.6819, 0.7356], ["O", 0.5369, 0.0459, 0.7735], ["O", 0.1568, 0.6809, 0.9182], ["Ti", 0.0027, 0.1783, 0.6626], ["Zn", 0.4767, 0.0609, 0.7105], ["Ti", 0.2184, 0.2071, 0.7635], ["O", 0.1799, 0.8366, 0.6318], ["Ti", 0.5542, 0.675, 0.8265], ["O", 0.544, 0.3257, 0.8477], ["Zn", 0.4412, 0.2233, 0.883], ["Ti", 0.9265, 0.1286, 0.7539], ["Zn", 0.6815, 0.0159, 0.6577], ["Zn", 0.9961, 0.1518, 0.8899], ["Ti", 0.3302, 0.6961, 0.7152]]}, "definitions": "The barrier for holes is the channel's valence edge less the insulator's, and that for electrons is the insulator's conduction edge less the channel's. By our own rule, the glass's valence edge passes over one filled level for every 20 anions, which in oxides usually puts it 0.2 to 0.7 eV under the highest, and with nitrogen can put it further. Its conduction edge passes over up to as many empty levels that are spread over fewer than ten atoms.", "run_times": ["r²SCAN and HSE06 on the channel's crystal (8 atoms): 8 s on 16 vCPUs (Intel Xeon).", "melt, quench and vibrations of the glass with PET-MAD, 6 runs (115 atoms): 2,276 to 3,147 s each on 4 vCPUs (AMD EPYC).", "r²SCAN relaxation of the glass in the DFT code, 6 runs (115 atoms): 285 to 706 s each on 16 vCPUs (AMD EPYC, Intel Xeon).", "levels of the glass in the DFT code, once with HSE06 and twice with dielectric-dependent PBE0, 6 runs (115 atoms): 351 to 687 s each on 16 vCPUs (AMD EPYC, Intel Xeon).", "melt and quench of the insulator on the channel with PET-MAD, 10 runs (290 atoms): 1,409 to 2,387 s each on 16 vCPUs (AMD EPYC).", "r²SCAN relaxation of the stack in the DFT code, 10 runs (386 atoms): 300 to 532 s each on 16 vCPUs (AMD EPYC, Intel Xeon)."]}